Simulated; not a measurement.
{"material": "amorphous SiO₂/largely crystalline HfO₂ with an oxide layer of 50% Ce and 50% Ge", "family": "dipole layers between amorphous silica and largely crystalline hafnia", "design": {"dopant": "Ge", "codopant": "Ce", "share": 50}, "added_cations_1e14_per_cm2": {"Ce": 3.63, "Ge": 3.63}, "method": "Learned potentials made this structure. NEP89 quenched the two films, and PET-MAD relaxed them, and then, with every mass set to 25 u, melted the middle of the stack at 5000 K, held it at 3200 K for 4.5 ps, cooled it to 1400 K in 9 ps and then to 100 K, and relaxed it. r²SCAN at 500 eV (PAW, Γ point, dipole correction) then relaxed it for up to 12 steps, towards 0.12 eV/Å. Atoms tagged 0 stayed where the potentials put them, and those tagged 2 moved as one body. The undoped stacks' and crystalline oxides' values were calculated beforehand in the DFT code, with the same PAW files. A threshold shift is the vacuum step of a blank, which is the same stack with a layer of HfO₂, less this stack's.", "check_against_measurements": "This method missed its check: for six elements, differences between mean shifts were 0.32 V off, where 0.25 was allowed and predicting no change gives 0.44. That supports a large change's direction, and not its size. The other quantities are unchecked. No measured shift was compared for Ce. No measured shift was compared for Ge.", "limits": "There is no silicon channel, gate metal or fixed charge, and the layer was put at the interface by hand. The potentials have no explicit long-range electrostatics. PET-MAD's energies favour large dipoles more than r²SCAN's do, so it probably exaggerates differences between layers. The slab's free faces can set its gap. The melt's height is fixed by an assumed volume for each oxide, which the added thickness mostly repeats.", "note": "This is one small glass. Its step scatters from glass to glass by 0.6 to 1.2 V, depending on the layer, so only the mean of many is a prediction. A state's shares are as the DFT code divides it among the atoms, and another division would give other shares.", "zero_of_the_shifts": "The blank only adds HfO₂ to HfO₂, which should shift nothing, yet its vacuum step lies 0.26 ± 0.05 V from that of the stack with no layer, for an unknown cause. So the zero of these shifts is unsure by about that much, and those from the blank were mostly more negative than the measured ones.", "threshold_shift_of_all_cells_V": {"mean": -0.392, "standard_error": 0.061, "cells": 122, "mean_from_the_stack_with_no_layer": -0.126}, "r2SCAN": {"vacuum_step_hafnia_less_silica_eV": -0.344, "slab_gap_eV": 1.184, "highest_filled_state_shares": {"O": 0.96, "Si": 0.0, "Hf": 0.04, "Ce": 0.0, "Ge": 0.0}, "lowest_empty_state_shares": {"O": 0.03, "Si": 0.0, "Hf": 0.0, "Ce": 0.96, "Ge": 0.0}, "threshold_shift_V": -1.296, "largest_force_left_eV_per_angstrom": 0.11, "dopants": {"Ce": {"effective_coordination_number": 4.64, "oxygen_bond_angstrom": 2.203, "share_of_its_oxygens_on_Si": 0.28, "share_of_its_oxygens_on_Hf": 0.61}, "Ge": {"effective_coordination_number": 4.14, "oxygen_bond_angstrom": 1.769, "share_of_its_oxygens_on_Si": 0.6, "share_of_its_oxygens_on_Hf": 0.2}}, "Si_O_Si_bridges": 38, "oxygens_on_one_Si": 19, "O_O_bonds": 0}, "HSE06_on_that_structure": {"vacuum_step_hafnia_less_silica_eV": -0.386, "slab_gap_eV": 2.757}, "structure_from_the_learned_potentials": {"cell_angstrom": [10.5, 10.5, 29.0], "elements": "O O Si O Si O Si O O O O Si O Si O O Si O O O O O O Si O O O O Si O O O Si Si Si O O Si O O Si O Si O O Si Si O O Si O Si Si O Si Si O O O O O O O O O O O Si O O Si Si O O Hf Hf O O O Hf Hf O O O O Hf Hf O Hf O Hf Hf O O O O O O O Hf Hf O O O O O O O O O Hf Hf O O O Hf Hf O O Hf O Hf O O O O Hf O Hf Hf O Hf Hf O O O O O Hf O Hf O O O O O O O Ce O O Ge O Ge O O O Ge O Ce O O Ce O Ge Ce O O", "tags": "000011001110110101010000001100001000010110110011101011110100011001001010111221221112122122212111212211112111122112121222212221112221122212121221111111111111111111111111", "positions_angstrom": [[2.664, 7.051, 7.354], [5.564, 3.476, 7.825], [6.219, 0.589, 6.855], [2.446, 10.055, 8.765], [7.38, 6.172, 13.939], [6.745, 2.838, 15.1], [6.163, 3.412, 6.324], [1.375, 8.033, 5.321], [0.005, 7.081, 12.048], [6.498, 6.804, 9.897], [3.382, 9.716, 14.026], [8.824, 4.387, 7.142], [5.171, 7.486, 12.229], [5.241, 2.414, 11.282], [7.292, 1.156, 7.967], [10.053, 4.588, 11.431], [5.41, 6.345, 5.831], [3.968, 7.06, 9.752], [6.736, 7.254, 5.522], [0.19, 10.07, 10.063], [0.376, 8.959, 7.572], [8.032, 5.595, 7.822], [9.531, 3.603, 8.383], [0.558, 3.048, 8.405], [3.46, 4.846, 8.403], [6.916, 9.828, 6.12], [7.167, 7.749, 14.336], [6.092, 1.22, 10.441], [0.179, 8.973, 5.974], [4.008, 6.889, 5.137], [3.392, 2.081, 8.425], [5.607, 4.732, 5.507], [1.104, 4.149, 11.245], [7.649, 8.38, 6.312], [3.836, 6.4, 8.281], [9.908, 4.815, 6.002], [5.872, 1.86, 5.858], [2.115, 9.576, 13.038], [5.21, 6.528, 7.43], [1.297, 7.726, 9.574], [0.367, 8.89, 15.341], [7.77, 8.082, 7.923], [5.251, 7.572, 10.634], [8.994, 6.598, 9.996], [9.162, 8.438, 5.675], [3.307, 0.58, 7.803], [7.793, 6.783, 8.914], [6.29, 3.011, 12.323], [7.257, 9.632, 19.294], [0.934, 4.253, 5.896], [8.121, 6.03, 12.501], [4.21, 3.451, 8.689], [7.62, 1.059, 9.545], [6.109, 5.376, 17.414], [1.063, 9.226, 9.002], [6.356, 10.12, 11.174], [0.987, 2.714, 5.275], [4.693, 3.489, 10.235], [1.383, 4.032, 7.426], [1.86, 5.415, 5.263], [4.829, 0.07, 7.551], [1.11, 3.108, 9.94], [7.778, 10.105, 10.326], [2.594, 0.757, 6.348], [7.766, 3.491, 6.343], [8.724, 1.999, 10.137], [0.278, 0.039, 5.467], [2.464, 6.873, 5.734], [5.359, 9.185, 10.342], [0.528, 1.597, 7.656], [9.357, 6.079, 11.491], [1.073, 1.298, 6.126], [0.088, 7.298, 15.598], [1.559, 1.562, 17.168], [9.522, 5.178, 19.533], [2.466, 8.703, 23.442], [0.996, 8.706, 22.049], [9.296, 9.382, 15.464], [8.966, 8.714, 21.842], [2.468, 1.701, 23.442], [9.006, 8.915, 19.693], [10.177, 10.459, 20.137], [9.822, 7.017, 20.232], [1.32, 10.454, 23.863], [1.598, 9.501, 16.212], [2.467, 5.199, 23.44], [10.384, 3.452, 22.327], [4.323, 0.94, 17.718], [7.721, 5.204, 23.426], [3.765, 6.952, 23.812], [5.13, 6.953, 22.337], [6.004, 9.912, 17.8], [3.764, 10.452, 23.817], [5.326, 6.88, 20.242], [3.993, 3.304, 13.918], [9.412, 8.433, 17.866], [8.967, 1.703, 21.844], [6.62, 8.081, 17.072], [0.999, 5.202, 22.044], [5.128, 10.453, 22.339], [2.538, 5.244, 19.904], [9.809, 1.931, 15.236], [4.848, 10.393, 20.183], [8.858, 0.722, 12.922], [3.713, 8.707, 21.856], [10.321, 3.499, 20.299], [4.574, 7.208, 15.183], [4.2, 8.663, 18.029], [7.354, 0.66, 16.875], [6.242, 8.704, 22.043], [5.131, 3.452, 22.336], [3.904, 1.656, 19.633], [2.377, 3.003, 19.656], [6.244, 1.701, 22.05], [1.52, 3.146, 12.46], [10.386, 6.953, 22.325], [3.299, 8.942, 19.826], [9.017, 6.956, 23.795], [6.574, 10.451, 23.861], [7.719, 8.704, 23.428], [8.97, 5.205, 21.841], [4.562, 6.839, 17.079], [1.32, 3.453, 23.863], [9.016, 10.456, 23.805], [3.716, 1.7, 21.856], [2.334, 0.205, 19.606], [0.879, 5.79, 16.737], [2.364, 7.199, 20.026], [7.722, 1.702, 23.432], [10.382, 10.456, 22.329], [3.764, 3.449, 23.812], [8.454, 7.563, 16.388], [3.219, 0.167, 16.097], [6.244, 5.204, 22.042], [6.575, 3.457, 23.857], [1.323, 6.95, 23.858], [5.075, 3.351, 20.177], [9.015, 3.455, 23.798], [5.245, 8.587, 14.017], [3.716, 5.199, 21.856], [5.803, 5.132, 19.478], [0.998, 1.704, 22.047], [6.576, 6.955, 23.856], [9.517, 3.123, 17.783], [6.023, 5.29, 13.886], [5.15, 9.996, 15.672], [2.038, 5.471, 11.124], [0.952, 5.22, 18.68], [7.967, 0.722, 14.944], [2.291, 1.615, 14.801], [1.089, 4.121, 15.714], [5.718, 3.587, 13.905], [1.825, 0.576, 12.438], [1.527, 7.176, 11.188], [2.475, 8.411, 11.963], [2.595, 6.59, 16.8], [4.034, 1.581, 11.922], [0.868, 2.41, 15.804], [0.749, 9.176, 13.784], [10.174, 1.033, 11.5], [9.245, 5.86, 17.506], [3.935, 5.294, 18.578], [7.929, 3.998, 16.912], [6.259, 10.101, 12.75], [2.836, 2.122, 13.127], [0.556, 1.776, 19.222], [7.683, 4.488, 19.264], [8.259, 5.681, 15.219]]}, "structure_after_r2SCAN": {"cell_angstrom": [10.5, 10.5, 29.0], "elements": "O O Si O Si O Si O O O O Si O Si O O Si O O O O O O Si O O O O Si O O O Si Si Si O O Si O O Si O Si O O Si Si O O Si O Si Si O Si Si O O O O O O O O O O O Si O O Si Si O O Hf Hf O O O Hf Hf O O O O Hf Hf O Hf O Hf Hf O O O O O O O Hf Hf O O O O O O O O O Hf Hf O O O Hf Hf O O Hf O Hf O O O O Hf O Hf Hf O Hf Hf O O O O O Hf O Hf O O O O O O O Ce O O Ge O Ge O O O Ge O Ce O O Ce O Ge Ce O O", "tags": "000011001110110101010000001100001000010110110011101011110100011001001010111221221112122122212111212211112111122112121222212221112221122212121221111111111111111111111111", "positions_angstrom": [[2.664, 7.051, 7.354], [5.564, 3.476, 7.825], [6.219, 0.589, 6.855], [2.446, 10.055, 8.765], [7.367, 6.076, 13.842], [6.727, 2.698, 15.021], [6.163, 3.412, 6.324], [1.375, 8.033, 5.321], [0.024, 7.033, 12.014], [6.501, 6.771, 9.868], [3.368, 9.607, 13.99], [8.824, 4.387, 7.142], [5.175, 7.401, 12.187], [5.261, 2.354, 11.24], [7.292, 1.156, 7.967], [10.072, 4.548, 11.391], [5.41, 6.345, 5.831], [3.958, 7.044, 9.748], [6.736, 7.254, 5.522], [0.199, 10.026, 10.08], [0.376, 8.959, 7.572], [8.032, 5.595, 7.822], [9.531, 3.603, 8.383], [0.558, 3.048, 8.405], [3.46, 4.846, 8.403], [6.916, 9.828, 6.12], [7.153, 7.642, 14.27], [6.125, 1.169, 10.406], [0.179, 8.973, 5.974], [4.008, 6.889, 5.137], [3.392, 2.081, 8.425], [5.607, 4.732, 5.507], [1.123, 4.103, 11.228], [7.649, 8.38, 6.312], [3.836, 6.4, 8.281], [9.908, 4.815, 6.002], [5.872, 1.86, 5.858], [2.117, 9.507, 12.979], [5.21, 6.528, 7.43], [1.306, 7.694, 9.546], [0.337, 8.76, 15.229], [7.77, 8.082, 7.923], [5.258, 7.534, 10.606], [9.018, 6.595, 9.964], [9.162, 8.438, 5.675], [3.307, 0.58, 7.803], [7.802, 6.78, 8.907], [6.326, 2.917, 12.28], [7.304, 9.463, 19.19], [0.934, 4.253, 5.896], [8.111, 5.973, 12.408], [4.21, 3.451, 8.689], [7.655, 0.997, 9.532], [6.092, 5.21, 17.267], [1.074, 9.207, 9.003], [6.368, 10.062, 11.142], [0.987, 2.714, 5.275], [4.71, 3.463, 10.229], [1.383, 4.032, 7.426], [1.86, 5.415, 5.263], [4.829, 0.07, 7.551], [1.139, 3.086, 9.918], [7.778, 10.027, 10.276], [2.594, 0.757, 6.348], [7.766, 3.491, 6.343], [8.792, 1.907, 10.109], [0.278, 0.039, 5.467], [2.464, 6.873, 5.734], [5.356, 9.143, 10.31], [0.528, 1.597, 7.656], [9.378, 6.038, 11.446], [1.073, 1.298, 6.126], [0.096, 7.16, 15.445], [1.567, 1.41, 17.051], [9.519, 4.968, 19.378], [2.476, 8.472, 23.276], [1.005, 8.475, 21.882], [9.261, 9.236, 15.357], [8.976, 8.483, 21.675], [2.478, 1.47, 23.275], [9.033, 8.695, 19.554], [10.206, 10.224, 19.98], [9.846, 6.792, 20.067], [1.33, 10.223, 23.696], [1.56, 9.362, 16.113], [2.477, 4.968, 23.273], [10.393, 3.221, 22.16], [4.334, 0.814, 17.593], [7.73, 4.974, 23.26], [3.775, 6.721, 23.645], [5.14, 6.722, 22.17], [5.994, 9.75, 17.763], [3.773, 10.221, 23.65], [5.327, 6.678, 20.052], [3.994, 3.246, 13.845], [9.472, 8.257, 17.725], [8.976, 1.472, 21.678], [6.624, 7.934, 17.005], [1.008, 4.971, 21.877], [5.137, 10.222, 22.172], [2.504, 5.01, 19.755], [9.864, 1.674, 15.011], [4.86, 10.165, 19.972], [8.738, 0.577, 12.811], [3.722, 8.476, 21.689], [10.309, 3.284, 20.126], [4.554, 7.085, 15.106], [4.138, 8.524, 17.844], [7.345, 0.513, 16.813], [6.252, 8.473, 21.876], [5.141, 3.221, 22.169], [3.881, 1.461, 19.503], [2.351, 2.793, 19.534], [6.254, 1.47, 21.883], [1.533, 3.08, 12.424], [10.395, 6.722, 22.158], [3.263, 8.736, 19.677], [9.027, 6.726, 23.628], [6.584, 10.22, 23.694], [7.729, 8.474, 23.261], [8.98, 4.974, 21.674], [4.517, 6.658, 16.984], [1.33, 3.222, 23.696], [9.025, 10.225, 23.638], [3.726, 1.469, 21.689], [2.324, 0.0, 19.454], [0.841, 5.61, 16.579], [2.368, 6.976, 19.843], [7.731, 1.471, 23.265], [10.392, 10.225, 22.162], [3.774, 3.218, 23.645], [8.435, 7.42, 16.289], [3.216, 0.002, 16.029], [6.254, 4.974, 21.875], [6.585, 3.226, 23.69], [1.332, 6.72, 23.691], [5.085, 3.114, 20.014], [9.024, 3.224, 23.631], [5.228, 8.473, 13.973], [3.726, 4.968, 21.689], [5.783, 4.913, 19.338], [1.008, 1.473, 21.88], [6.586, 6.724, 23.689], [9.549, 2.941, 17.564], [6.013, 5.196, 13.791], [5.198, 9.876, 15.58], [2.062, 5.42, 11.1], [0.938, 4.998, 18.507], [7.917, 0.556, 14.88], [2.326, 1.495, 14.721], [1.017, 3.951, 15.535], [5.72, 3.496, 13.842], [1.863, 0.5, 12.36], [1.544, 7.117, 11.151], [2.504, 8.336, 11.924], [2.58, 6.35, 16.664], [4.059, 1.505, 11.865], [0.85, 2.239, 15.682], [0.719, 9.134, 13.682], [10.173, 0.953, 11.56], [9.224, 5.695, 17.372], [3.924, 5.045, 18.448], [7.9, 3.876, 16.775], [6.249, 10.024, 12.716], [2.857, 2.045, 13.068], [0.52, 1.564, 19.066], [7.674, 4.289, 19.082], [8.255, 5.55, 15.095]]}, "run_times": ["melt and quench of 2 cells with the learned potential PET-MAD, 64 runs (168 atoms): 2,917 to 5,629 s each on 4 vCPUs (AMD EPYC, Intel Xeon).", "r²SCAN relaxation, 128 runs (168 atoms): 474 to 12,619 s each on 16 vCPUs (AMD EPYC, Intel Xeon).", "HSE06 single point, 4 runs (168 atoms): 518 to 1,249 s each on 16 vCPUs (AMD EPYC, Intel Xeon)."]}